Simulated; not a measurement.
{"formula": "AlCr4Se8", "space_group": "F-43m", "property": "lattice thermal conductivity", "of": {"temperature_K": 300}, "method": {"name": "the phonons' Boltzmann equation with three-phonon, four-phonon and isotope scattering but none by electrons or spins, and wave-like tunnelling between branches, on forces from r²SCAN", "program": "The DFT code, phono3py 4.13 and FourPhonon 1.3, with our own scripts for the force constants", "known_error": "In our test on six metals, against the lattice's part in published calculations that have the electrons' scattering, three came within 15% and three were about 2 to 4 times too high, and four carbides and nitrides that we checked for their high values were 4 to 9 times too high."}, "notes": ["The crystal is taken as perfectly ordered, and any mixing of its elements on one kind of site, as in a solid solution, would usually lower the conductivity, and greatly if their masses differ widely.", "The conductivity is a mean over directions, for the perfect lattice as it is at 0 K, whether or not that survives to this temperature.", "The force constants were fitted to the forces in 60 randomly displaced supercells, without the long-range forces of Born charges, which need a gap.", "The forces are those of the ferromagnetic state that was calculated, at 0 K. Heat that the spins carry is left out, and so is their scattering of phonons. That scattering would lower the lattice's part, above all where the spins are disordered.", "In r²SCAN the crystal has no gap, or one of under 0.1 eV. Heat that electrons carry, which is most of a good metal's, is left out, and so is their scattering of phonons. In our test, InAs, InSb and black phosphorus, whose calculated gaps are under 0.1 eV, came within 13% of their measured conductivities. Cu, TiC and θ-TaN came within 15% of the lattice's part in published calculations that have that scattering, but W was 4 times as high. Al was about 2 to 3.5 times as high as published even without it. TiN, HfN, TaC and NbC, which were checked for their high values, were 4 to 9 times as high as published lattice parts.", "The strongest bonds set the cubic forces' share, which says little of a loosely held atom.", "The carriers' medians are weighted by the heat that each mode carries, and that of the free path needn't be the product of the other two. These medians follow whichever modes still carry the heat, so more scattering can raise them.", "Branches are counted from the lowest at each wavevector.", "The phonons' mesh has 729 wavevectors, and a listed mode's share of the heat is that of all its equivalent wavevectors together. The modes nearest Γ also stand for the longer waves that the mesh misses, so their shares, and those of the lowest frequencies, depend on the mesh.", "Tunnelling between branches is in the conductivity, and is left out of the shares of the heat and of the medians.", "An element's sites are numbered in the order in which the structure lists them.", "The heat capacity and the diffusivity too are the vibrations' alone.", "The supercells' electrons are smeared by 0.2 eV, which weakens any anomaly that comes from the Fermi surface.", "Wavevectors q are in the reciprocal axes of the conventional cell.", "The remaining notes are on the crystal's structure and ground state.", "Without a U, r²SCAN can turn an insulating sulfide or selenide with moments into a metal, as r²SCAN did GaV₄S₈ in our tests, though most such metals had no gap in HSE06 either.", "r²SCAN can give a metal moments that are too large, or that the real one lacks, and can choose the wrong order."], "caution": "Some of these results are doubtful; see the notes after them.", "structure": {"cell": {"a": 10.41}, "sites": [["Al", "4a", 0, 0, 0], ["Cr", "16e", 0.3824, 0.3824, 0.3824], ["Se", "16e", 0.1334, 0.1334, 0.1334], ["Se", "16e", 0.6201, 0.6201, 0.6201]], "relaxed_in": "r²SCAN", "starting_structure": "a calculated one, made by putting other elements into a structure from the Materials Project or the Crystallography Open Database and relaxing it with the learned potential PET-OMat"}, "values": {"conductivity_W_per_m_K": 6.3, "isotopically_pure_conductivity_W_per_m_K": 6.4, "conductivity_in_100_nm_grains_W_per_m_K": 3.3, "frequency_below_which_heat_is_carried_in_100_nm_grains_cm-1": {"50%": 52, "90%": 118}, "percent_of_heat_by_the_lowest_three_branches_in_100_nm_grains": 73, "lattice_thermal_diffusivity_mm2_per_s": 3.5, "isochoric_heat_capacity_MJ_per_m3_K": 1.78, "heat_carriers": {"median_free_path_nm": 93, "median_speed_km_per_s": 2.1, "median_lifetime_ps": 30, "percent_of_heat_capacity_that_carries_half_the_heat": 0.85}, "frequency_below_which_heat_is_carried_cm-1": {"50%": 40, "90%": 90}, "percent_of_heat_by_frequency_cm-1": {"0 to 20": 14, "20 to 40": 34, "40 to 60": 28, "60 to 80": 10, "80 to 100": 5, "100 to 120": 3, "120 to 140": 2, "over 140": 3}, "percent_of_heat_by_branch": {"1": 26, "2": 32, "3": 27, "4": 2, "5": 2, "6": 2, "7 to 39": 9}, "modes_that_carry_the_most_heat": [{"branch": 3, "at": "q = (1/9, 1/9, 1/9)", "equivalent_wavevectors": 8, "frequency_cm-1": 26, "speed_km_per_s": 4.2, "lifetime_ps": 110, "percent_of_heat": 8.7}, {"branch": 1, "at": "q = (2/9, 0, 0)", "equivalent_wavevectors": 6, "frequency_cm-1": 17, "speed_km_per_s": 2.3, "lifetime_ps": 220, "percent_of_heat": 3.8}, {"branch": 2, "at": "q = (2/9, 0, 0)", "equivalent_wavevectors": 6, "frequency_cm-1": 17, "speed_km_per_s": 2.3, "lifetime_ps": 220, "percent_of_heat": 3.8}, {"branch": 3, "at": "q = (1/3, 1/9, 1/9)", "equivalent_wavevectors": 24, "frequency_cm-1": 47, "speed_km_per_s": 3.6, "lifetime_ps": 28, "percent_of_heat": 3.6}, {"branch": 2, "at": "q = (1/9, 1/9, 1/9)", "equivalent_wavevectors": 8, "frequency_cm-1": 13, "speed_km_per_s": 2.1, "lifetime_ps": 170, "percent_of_heat": 3.4}, {"branch": 1, "at": "q = (1/9, 1/9, 1/9)", "equivalent_wavevectors": 8, "frequency_cm-1": 13, "speed_km_per_s": 2.1, "lifetime_ps": 170, "percent_of_heat": 3.4}, {"branch": 3, "at": "q = (2/9, 0, 0)", "equivalent_wavevectors": 6, "frequency_cm-1": 28, "speed_km_per_s": 3.9, "lifetime_ps": 65, "percent_of_heat": 3.2}, {"branch": 2, "at": "q = (1/3, 1/9, 1/9)", "equivalent_wavevectors": 24, "frequency_cm-1": 26, "speed_km_per_s": 2.1, "lifetime_ps": 68, "percent_of_heat": 3.0}], "heat_capacity_weighted_anharmonic_linewidth_percent_of_frequency": 0.71, "cubic_forces_at_classical_thermal_displacements_percent_of_harmonic": 19, "four_phonon_percent_of_heat_carrying_phonons_scattering": 6, "tunnelling_percent_of_conductivity": 2}, "ground_state": {"method": "r²SCAN", "program": "dft", "energy_above_hull_meV_per_atom": 11, "magnetic_order": "ferromagnetic"}, "notes_on_the_results": {"notes": ["Its phonons live so long that scattering by electrons, which is left out, may well dominate. So the conductivity may be several times too high, and fall too fast with temperature.", "The conductivity would be 7% higher without four-phonon scattering, and unchanged in the relaxation-time approximation.", "Our own correction for the longest sound waves, which phono3py's mesh samples poorly, gives 13% of the conductivity.", "The grains' walls are taken to scatter every phonon. The conductivity in grains includes 0.11 W/(m K) of tunnelling, which was calculated again with the walls' scattering added to the modes' widths.", "By the fitted force constants, the lowest optical mode at Γ is 92 cm⁻¹, with 72% of its kinetic energy on Se (49% on Se2 and 23% on Se1) and 28% on Cr; and the lowest mode of the waves that double the cell, at L, is 49 cm⁻¹, moving the atoms mostly across the wavevector, with 73% of its kinetic energy on Se (38% on Se2 and 35% on Se1) and 25% on Cr. A mode can be low because its atoms are heavy, so these shares needn't show which atom is held most loosely. But a separate calculation by frozen waves gave 38 cm⁻¹ for the lowest mode of the waves that double the cell. So at least one of the two calculations is off there, and the conductivity may be too.", "A separate calculation of its harmonic spectrum, by frozen waves, found no imaginary mode at its own wavevectors.", "The remaining notes are on the crystal's structure and ground state.", "The ground state's Fermi level lies about 0.1 eV below a gap of about 0.7 eV, with 1 hole between them for every 13 atoms."]}, "run_times": {"this_property": ["Drawing of randomly displaced supercells: 1 s on 4 vCPUs (Intel Xeon).", "r²SCAN single point, 64 runs (spin-polarised): from 44 s (52 atoms, 18 k-points) to 3.2 min (65 atoms, 50 k-points) on 16 vCPUs (AMD EPYC), summing to 95 min.", "phono3py and FourPhonon, phonon Boltzmann transport with three-phonon scattering and randomly sampled four-phonon processes, after a fit of force constants to given forces (13 atoms, 729 three-phonon q-points): 90 s on 16 vCPUs (AMD EPYC).", "Together these used 26 vCPU-hours."]}}